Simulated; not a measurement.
{"formula": "Ni2In", "space_group": "P6_3/mmc", "property": "electric field gradients and quadrupole couplings", "method": {"name": "r²SCAN", "program": "our DFT code", "known_error": "In our tests on 74 crystals, 83 quadrupole couplings of various elements lay typically 10% from the measured ones, and within 25% four times in five, though small ones can be far off."}, "notes": ["The gradients are for atoms at rest. Vzz is the tensor's principal value of largest size. A coupling is the size of eQVzz/h, for the isotope's tabulated quadrupole moment Q (Stone, IAEA, INDC(NDS)-0833, 2021). A site's number counts its element's sites in the structure's order.", "Spin–orbit coupling is left out, which can move the gradients at and beside In. In our tests it moved some heavy elements' by next to nothing, and Bi's in Bi₂Se₃ by over half.", "The remaining notes are on the crystal's structure and ground state.", "A real form can lie above another if it is made at high pressure or temperature. DFT can also misrank two forms, as r²SCAN puts rutile above anatase, and hcp Co above bcc."], "caution": "Some of these results are doubtful; see the notes after them.", "values": {"sites": {"Ni1": {"Vzz_1e21_V_per_m2": -2.66, "asymmetry": 0.0, "isotope": "61Ni", "quadrupole_coupling_size_MHz": 10.4, "highest_NQR_line_MHz": 5.22}, "Ni2": {"Vzz_1e21_V_per_m2": 2.04, "asymmetry": 0.0, "isotope": "61Ni", "quadrupole_coupling_size_MHz": 8.0, "highest_NQR_line_MHz": 4.0}, "In": {"Vzz_1e21_V_per_m2": 7.36, "asymmetry": 0.0, "Vzz_axis": "along c (towards a neighbouring Ni)", "isotope": "115In", "quadrupole_coupling_size_MHz": 137, "highest_NQR_line_MHz": 22.9}}}, "structure": {"cell": {"a": 4.263, "c": 5.187}, "sites": [["Ni", "2a", 0, 0, 0], ["Ni", "2c", "1/3", "2/3", 0.25], ["In", "2d", "1/3", "2/3", 0.75]], "relaxed_in": "r²SCAN", "starting_structure": "a measured one from the Crystallography Open Database"}, "ground_state": {"method": "r²SCAN", "program": "our DFT code", "energy_above_hull_meV_per_atom": 138, "magnetic_order": "none"}, "notes_on_the_results": {"notes": ["By Löwdin's projections, In's p orbital along the axis of Vzz holds 0.78 electrons, and the two across it 0.89 each on average. These counts move charge from anions to cations, so they compare only between sites with like neighbours, and to about 0.03 electron. So small an imbalance says little about the gradient.", "The gradient at Ni1 and Ni2 is less sure than the known error says. In our repeats of gradients over 0.3 × 10²¹ V/m² that passed our other checks, our DFT code's and VASP's sizes differed by over a quarter at 17 of 48 sites of Ni and 12 of 44 of Ir, against 4% of all others.", "At Ni1 and Ni2, a coarser mesh of k-points may change the gradient by up to a quarter, or by 0.04 × 10²¹ V/m² where it is small.", "The remaining notes are on the crystal's structure and ground state.", "Another structure of this formula, one from OQMD in space group Cm, lies 65 meV per atom below the crystal."]}, "run_times": {"this_property": ["Our DFT code, r²SCAN single point with electric field gradients, 2 runs (6 atoms): 19 s (2,700 k-points) and 38 s (5,776 k-points) on 4 vCPUs (AMD EPYC).", "Our DFT code, r²SCAN single point (6 atoms, 1,440 k-points): 17 s on 4 vCPUs (AMD EPYC).", "Together these used 4.9 vCPU-minutes."]}}